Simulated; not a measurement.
{"material": "Ag(111) on B-ended TiB₂(0001) (aluminium diboride structure)", "family": "metal films on borides", "design": {"metal": "Ag(111)", "substrate": "TiB2(0001):B"}, "interface": "Ag(111) on B-ended TiB₂(0001) (aluminium diboride structure)", "metal_structure": "fcc", "model": "A clean film on a clean face, at 0 K. It is strained to a common cell with at least six of its atoms to a layer, and never to a smaller one or a multiple of that, even where the two lattices match, so it usually meets the face at many different sites. The work of adhesion is the work to part them, or twice the metal's surface energy if that is less. The contact angle follows from it by the Young–Dupré equation.", "method": "r²SCAN+rVV10 with PAW at 450 eV, in the DFT code. The learned potential PET-MAD searched for the face's reconstruction and the film's placing, and DFT relaxed the lowest that it found, with the ceramic's lower half held and the film's outer layers rigid. There is no dipole correction. Each material's crystal and surface energy, and an insulator's band edges, were calculated once beforehand, and aren't among this design's timed runs.", "check_against_measurements": {"summary": "The work of adhesion was compared with published wetting, mostly read at second hand (Samsonov 1973, Passerone 2006 and 2007, and others). Nearly all is of liquid drops, whose works were divided by 0.78, the median ratio of the liquids' measured tensions to the calculated surface energies. On 18 pairs, changes were 1.21 J/m² off, against 1.36 for predicting none. All 18 were calculated to wet fully, though 13 were measured at over 90°, perhaps on oxidised faces. Each value is then twice the metal's surface energy, whatever the substrate. With one disputed pair, Cu on TiB₂, the method is no better than predicting no change. The height is unchecked. Those pairs are all on TiB₂, ZrB₂ and HfB₂, so the other borides are unchecked, as are films of Sb, Bi and compounds.", "properties": {"work of adhesion": {"bar": "missed, with an error in a change of 1.21 J/m² where at most 0.45 was allowed, and 55% of signs right where 80% were needed", "least_change_taken_as_resolved": "1.3 J/m²"}}}, "known_limit": "The work to part is the strained film's, while the metal's surface energy is the unstrained one. The contact angle, the cap on the work of adhesion and any interface energy therefore mix the two, and may be biased where the strain changes the film's area by over 5%, as it does in this cell. The size of that bias wasn't calculated.", "work_of_adhesion_J_per_m2": 2.48, "work_to_part_J_per_m2": 2.88, "work_to_part_before_sides_relax_J_per_m2": 2.95, "work_to_part_by_PET_MAD_J_per_m2": 1.97, "contact_angle_degrees": 0, "metal_surface_energy_J_per_m2": 1.24, "ceramic_surface_energy_mean_of_both_faces_J_per_m2": 4.68, "first_layer_above_highest_ceramic_atom_angstrom": 2.12, "first_layer_to_nearest_ceramic_atom": {"Ag–Ti": {"least_angstrom": 3.68, "mean_angstrom": 3.88}, "Ag–B": {"least_angstrom": 2.27, "mean_angstrom": 2.35}}, "area_angstrom2": 55.4, "film_principal_strains": [0.0489, 0.0489], "angle_as_laid_between_film_shortest_in_plane_bond_and_face_shortest_repeat_degrees": 21.8, "k_mesh": [4, 4, 1], "structure_relaxed_by_PET_MAD": {"cell_angstrom": [[-7.556, 2.618, 0.0], [1.511, -7.853, 0.0], [0.0, 0.0, 28.06]], "elements": ["Ti", "Ti", "Ti", "Ti", "Ti", "Ti", "Ti", "B", "B", "B", "B", "B", "B", "B", "B", "B", "B", "B", "B", "B", "B", "Ti", "Ti", "Ti", "Ti", "Ti", "Ti", "Ti", "B", "B", "B", "B", "B", "B", "B", "B", "B", "B", "B", "B", "B", "B", "Ti", "Ti", "Ti", "Ti", "Ti", "Ti", "Ti", "B", "B", "B", "B", "B", "B", "B", "B", "B", "B", "B", "B", "B", "B", "Ag", "Ag", "Ag", "Ag", "Ag", "Ag", "Ag", "Ag", "Ag", "Ag", "Ag", "Ag", "Ag", "Ag", "Ag", "Ag", "Ag", "Ag", "Ag", "Ag", "Ag", "Ag", "Ag", "Ag", "Ag", "Ag", "Ag", "Ag"], "positions_angstrom": [[-3.022, -5.235, 5.5], [-4.534, -2.617, 5.5], [-6.045, 0.0, 5.5], [0.0, -5.235, 5.5], [-1.511, -2.617, 5.5], [-3.022, 0.0, 5.5], [-6.045, -5.235, 5.5], [-3.022, -3.49, 7.03], [-4.534, -0.872, 7.03], [-6.045, 1.745, 7.03], [0.0, -3.49, 7.03], [-1.511, -0.872, 7.03], [-1.511, -6.108, 7.03], [-6.045, -3.49, 7.03], [-1.511, -4.363, 7.03], [-3.022, -1.745, 7.03], [-4.534, 0.873, 7.03], [-6.045, -1.745, 7.03], [0.0, -1.745, 7.03], [0.0, -6.98, 7.03], [-4.534, -4.363, 7.03], [-3.022, -5.235, 8.648], [-4.534, -2.618, 8.648], [-6.045, -0.0, 8.648], [-0.0, -5.235, 8.648], [-1.511, -2.618, 8.648], [-3.022, -0.0, 8.648], [0.0, 0.0, 8.648], [-3.021, -3.49, 10.26], [-4.532, -0.873, 10.263], [-6.045, 1.744, 10.26], [0.0, -3.49, 10.262], [-1.51, -0.873, 10.265], [-1.509, -6.109, 10.259], [-6.044, -3.492, 10.263], [-1.51, -4.362, 10.262], [-3.02, -1.744, 10.262], [-4.532, 0.872, 10.262], [-6.044, -1.745, 10.256], [-0.0, -1.745, 10.263], [0.002, -6.982, 10.262], [-4.534, -4.363, 10.262], [-3.021, -5.237, 11.883], [-4.533, -2.613, 11.887], [-6.048, -0.006, 11.889], [0.006, -5.237, 11.886], [-1.519, -2.616, 11.907], [-3.016, 0.008, 11.902], [0.006, -0.009, 11.906], [-3.029, -3.5, 13.422], [-4.539, -0.878, 13.46], [-6.032, 1.742, 13.421], [0.01, -3.497, 13.457], [-1.512, -0.871, 13.476], [-1.513, -6.099, 13.415], [-6.043, -3.482, 13.461], [-1.51, -4.373, 13.459], [-3.031, -1.753, 13.452], [-4.537, 0.875, 13.458], [-6.042, -1.748, 13.394], [0.013, -1.751, 13.458], [-0.002, -6.969, 13.452], [-4.524, -4.36, 13.454], [-6.868, -7.776, 15.595], [-9.317, -5.952, 15.608], [-11.632, -4.027, 15.667], [-6.519, -4.749, 15.593], [-7.371, -10.745, 15.67], [-9.738, -8.93, 15.673], [-4.544, -9.648, 15.68], [-6.28, -9.386, 17.92], [-8.629, -7.535, 17.897], [-11.012, -5.661, 17.92], [-5.848, -6.39, 17.892], [-8.229, -4.552, 17.897], [-9.08, -10.522, 17.95], [-3.91, -11.284, 17.918], [-5.63, -11.024, 20.208], [-8.005, -9.154, 20.208], [-10.38, -7.284, 20.208], [-5.198, -8.032, 20.208], [-7.573, -6.162, 20.208], [-9.948, -4.293, 20.208], [-4.766, -5.04, 20.208], [-6.925, -7.783, 22.56], [-9.3, -5.913, 22.56], [-11.675, -4.043, 22.56], [-6.493, -4.791, 22.56], [-7.357, -10.774, 22.56], [-9.732, -8.905, 22.56], [-4.55, -9.652, 22.56]]}, "structure_relaxed_by_DFT": {"cell_angstrom": [[-7.556, 2.618, 0.0], [1.511, -7.853, 0.0], [0.0, 0.0, 28.06]], "elements": ["Ti", "Ti", "Ti", "Ti", "Ti", "Ti", "Ti", "B", "B", "B", "B", "B", "B", "B", "B", "B", "B", "B", "B", "B", "B", "Ti", "Ti", "Ti", "Ti", "Ti", "Ti", "Ti", "B", "B", "B", "B", "B", "B", "B", "B", "B", "B", "B", "B", "B", "B", "Ti", "Ti", "Ti", "Ti", "Ti", "Ti", "Ti", "B", "B", "B", "B", "B", "B", "B", "B", "B", "B", "B", "B", "B", "B", "Ag", "Ag", "Ag", "Ag", "Ag", "Ag", "Ag", "Ag", "Ag", "Ag", "Ag", "Ag", "Ag", "Ag", "Ag", "Ag", "Ag", "Ag", "Ag", "Ag", "Ag", "Ag", "Ag", "Ag", "Ag", "Ag", "Ag", "Ag"], "positions_angstrom": [[-3.022, -5.235, 5.5], [-4.534, -2.617, 5.5], [-6.045, 0.0, 5.5], [0.0, -5.235, 5.5], [-1.511, -2.617, 5.5], [-3.022, 0.0, 5.5], [-6.045, -5.235, 5.5], [-3.022, -3.49, 7.03], [-4.534, -0.872, 7.03], [-6.045, 1.745, 7.03], [0.0, -3.49, 7.03], [-1.511, -0.872, 7.03], [-1.511, -6.108, 7.03], [-6.045, -3.49, 7.03], [-1.511, -4.363, 7.03], [-3.022, -1.745, 7.03], [-4.534, 0.873, 7.03], [-6.045, -1.745, 7.03], [0.0, -1.745, 7.03], [0.0, -6.98, 7.03], [-4.534, -4.363, 7.03], [-3.022, -5.235, 8.648], [-4.534, -2.618, 8.648], [-6.045, 0.0, 8.648], [0.0, -5.235, 8.648], [-1.511, -2.618, 8.648], [-3.022, 0.0, 8.648], [0.0, 0.0, 8.648], [-3.022, -3.488, 10.252], [-4.533, -0.872, 10.254], [-6.046, 1.745, 10.252], [-0.001, -3.489, 10.254], [-1.511, -0.872, 10.257], [-1.51, -6.108, 10.252], [-6.045, -3.491, 10.254], [-1.511, -4.362, 10.254], [-3.021, -1.744, 10.254], [-4.533, 0.872, 10.254], [-6.044, -1.745, 10.25], [-0.001, -1.745, 10.255], [0.001, -6.982, 10.254], [-4.534, -4.364, 10.254], [-3.022, -5.235, 11.856], [-4.532, -2.615, 11.858], [-6.047, -0.001, 11.858], [0.002, -5.236, 11.856], [-1.513, -2.616, 11.877], [-3.019, 0.002, 11.874], [0.001, -0.002, 11.877], [-3.025, -3.497, 13.395], [-4.542, -0.878, 13.428], [-6.035, 1.748, 13.394], [0.013, -3.496, 13.428], [-1.512, -0.871, 13.454], [-1.516, -6.101, 13.388], [-6.046, -3.476, 13.432], [-1.508, -4.373, 13.431], [-3.028, -1.754, 13.421], [-4.54, 0.876, 13.427], [-6.044, -1.745, 13.364], [0.014, -1.746, 13.428], [-0.005, -6.968, 13.422], [-4.525, -4.355, 13.424], [-6.96, -7.803, 15.504], [-9.311, -5.867, 15.52], [-11.67, -4.06, 15.605], [-6.456, -4.8, 15.505], [-7.347, -10.752, 15.613], [-9.752, -8.904, 15.612], [-4.549, -9.653, 15.635], [-6.282, -9.371, 17.831], [-8.644, -7.516, 17.802], [-10.998, -5.661, 17.831], [-5.852, -6.409, 17.8], [-8.202, -4.542, 17.806], [-9.079, -10.521, 17.843], [-3.911, -11.287, 17.83], [-5.629, -11.024, 20.058], [-8.004, -9.154, 20.058], [-10.379, -7.284, 20.058], [-5.197, -8.032, 20.058], [-7.572, -6.162, 20.058], [-9.947, -4.292, 20.058], [-4.765, -5.04, 20.058], [-6.924, -7.783, 22.41], [-9.299, -5.913, 22.41], [-11.674, -4.043, 22.41], [-6.492, -4.791, 22.41], [-7.356, -10.774, 22.41], [-9.731, -8.904, 22.41], [-4.549, -9.652, 22.41]]}, "work_of_adhesion_is_capped": "The calculated work to part is larger than the metal's own work of cohesion, so the work of adhesion is the latter. The work to part is the interface's, and a margin of under about 0.1 J/m² doesn't settle which would break first.", "run_times": ["search of a film's placings with PET-MAD (91 atoms): 28 s on 16 vCPUs (Intel Xeon).", "r²SCAN+rVV10 relaxation of a slab, 5 runs (28 to 91 atoms): 22 to 263 s each on 16 vCPUs (AMD EPYC, Intel Xeon)."]}